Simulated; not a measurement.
{"property": "adsorption energy", "adsorbate": "MoOCl4", "adsorbate_name": "tetrachlorooxomolybdenum", "adsorbate_formula": "Cl4MoO", "surface": "bare monoclinic WO₃(001)", "series": ["Adsorption of compounds of Mo on bare monoclinic WO₃(001), changing the ligands", "Adsorption of MoOCl4 on bare oxides, changing the oxide"], "definition": "The energy of the slab with one adsorbate, less those of the relaxed clean slab and the free adsorbate, so that a negative one means binding. It has no zero-point, thermal or spin–orbit term.", "method": "Plane-wave PAW DFT, with a dipole correction and Gaussian smearing of 0.01 eV, extrapolated to none. r²SCAN+rVV10 relaxed the slabs at a cutoff of 570 eV with a shifted 2×2 mesh. rev-vdW-DF2, RPBE-D3, HSE06-D3 and ωB97M-V are self-consistent single points on those structures, at 510 eV (570 for ωB97M-V). D3 is the dftd3 library's, with zero damping for RPBE and Becke–Johnson damping for HSE06. The free adsorbate is in a box, at Γ. The DFT code's cutoffs are the middle of a smooth edge, and its single points have its search for lower electronic states. The slab's runs have no spin, and that with the adsorbate was tested for a magnetic state.", "slab": "The slab was cut from the bulk crystal, with 4 layers of octahedra, of which the lowest 2 are held. Half of the outer W keep their upright O. Its back is bare and relaxed. Its cell has 96 O and 32 W, and one adsorbate on one side, which is 0.92 per nm².", "search": "The learned potential PET-MAD with D3 and another learned potential proposed poses from 208 starts and 48 further moves. DFT took a few steps in 10 trials, and went on to relax 4. The search was for the whole molecule, and didn't look for its reactions, whose products may lie much lower. Starts were put in contact, so a barrier may lie between the gas and a structure here.", "known_errors": "Against 25 measured energies of small molecules on bare MgO, TiO₂ and ZnO, r²SCAN+rVV10 passed our check. It missed them by 0.12 eV on average (20% of their mean), always binding too strongly, and changes between like cases by 0.08 eV (23%). The other methods' errors in the energies were 9% in rev-vdW-DF2, 17% in RPBE-D3, 24% in HSE06-D3 and 19% in ωB97M-V. None of those adsorbates had Cl or Mo, so this case counts as unchecked. In 76 adsorptions of molecules on silicon and, less often, its oxide and nitride, mostly weak ones, the mean differences from our values corrected to CCSD(T) were 8% (0.05 eV) for r²SCAN+rVV10, 10% for rev-vdW-DF2, 12% for ωB97M-V, 15% for RPBE-D3 and 17% for HSE06-D3. In 70 random cases, two searches that were at least as thorough as this one differed by over 0.05 eV in five (by up to 1.2 eV, or about 50%), and in a sixth only one of them found a minimum with the molecule whole. So a lower structure is missed in a few per cent or more. In 25 cases, 1.3 to 2 times the area moved the energy by 0.02 eV on average (1%), and 0.19 at most. In 27 cases on nine crystalline faces, a slab half as thick again moved it by 0.01 eV on average (1%) and 0.08 at most, but on rutile TiO₂(110) the thickness moved it by up to 0.3 eV (12%).", "notes": ["The crystal's relaxed lattice is up to 2.5% from the measured one (Acta Cryst. B 25, 1420), and the slab's W planes lie 3 to 4% further apart than in that relaxed crystal."], "adsorption_energy_eV": {"r²SCAN+rVV10": -1.21, "rev-vdW-DF2": -0.96, "RPBE-D3": -0.78, "HSE06-D3": -1.22, "ωB97M-V": -1.19}, "agreement": "The 5 functionals agree on the sign. They span 0.44 eV, or 36% of r²SCAN+rVV10's value.", "log10_of_the_desorption_rate_per_s": {"about": "Only an estimate, which takes the binding energy for the barrier. Its prefactor of 1e16 per second is assumed, and could be off by two or three powers of ten. Each 0.1 eV of error in the energy is about another, and r²SCAN+rVV10 mostly binds too strongly, so the true rate is probably higher, and may lie outside the range. A reaction may come first.", "150 °C": {"r²SCAN+rVV10": 2, "range_over_the_functionals": [1, 7]}, "300 °C": {"r²SCAN+rVV10": 5, "range_over_the_functionals": [5, 9]}}, "in_r²SCAN+rVV10": {"geometry": {"about": "A bond here is a distance within 0.4 Å of the sum of two covalent radii, or 0.3 Å with H.", "binding": "Its Mo is bonded to 1 O of the surface; 1 of its Cl is bonded to 1 W of the surface.", "bonds_to_the_surface": {"adsorbate Mo (which had bonds to 4 Cl and 1 O) to surface O (which had bonds to 1 W)": {"ang": [2.26], "bond_index_ICOBI": [0.22]}, "adsorbate Cl (which had bonds to 1 Mo) to surface W (which had bonds to 5 O)": {"ang": [2.81], "bond_index_ICOBI": [0.21]}}, "height_of_its_lowest_Cl_over_the_outermost_O_ang": 0.44, "its_most_changed_bonds_free_and_adsorbed_ang": {"Mo–Cl": [[2.289, 2.448], [2.289, 2.266], [2.289, 2.296], [2.289, 2.294]], "Mo–O": [[1.651, 1.654]]}, "largest_move_in_the_slab_but_for_H_ang": {"O": 0.15}, "shortest_distance_to_its_periodic_images_ang": 7.43}, "parts_of_the_energy_eV": {"straining_the_slab": 0.24, "straining_the_adsorbate": 0.36, "joining_the_two_in_those_shapes": -1.81}, "rVV10's_term_within_the_whole_eV": -0.51, "bader_charges_e": {"net_on_the_adsorbate's_atoms": 0.05, "at_its_closest_bonds_before_and_after": {"adsorbate Mo (which had bonds to 4 Cl and 1 O)": [2.39, 2.46], "surface O (which had bonds to 1 W)": [-0.8, -0.97], "adsorbate Cl (which had bonds to 1 Mo)": [-0.44, -0.55], "surface W (which had bonds to 5 O)": [3.13, 3.13]}}, "dipole_of_the_free_adsorbate_debye": 0.21, "shift_of_the_vacuum_level_on_adsorption_eV": 0.01, "vibrations": {"about": "Harmonic and unscaled. The slab is fixed but for atoms bonded to the adsorbate (unless 6.5 or more times as heavy as their partner), so some modes are partly the slab's. The zero-point change is with all of it fixed. The adsorbed list has only modes with over 12% of their kinetic energy on the adsorbate, so it may lack the Mo–O stretching against the surface, in which mostly the slab's lighter atom moves. Modes against the surface are rough, and those under 100 cm⁻¹ aren't listed.", "free_per_cm": [1054, 408, 406, 394, 307, 260, 259, 224, 175, 158, 157], "adsorbed_per_cm": [1047, 394, 387, 360, 298, 271, 256, 242, 200, 183, 149, 136, 134], "change_of_zero_point_energy_on_adsorption_eV": 0.02}, "structure": {"about": "In Å, from the slab's nearest atom, with z along the outward normal.", "cell_ang": [[10.416, 0.0, 0.0], [-0.042, 10.416, 0.0], [0.0, 0.0, 37.0]], "adsorbate": ["Mo -0.82 -0.75 1.97", "O -1.48 -1.39 3.34", "Cl 0.56 0.81 2.88", "Cl -2.40 0.84 1.48", "Cl 0.90 -2.23 1.66", "Cl -2.12 -2.22 0.51"], "nearest_atoms_of_the_slab": ["O 0.00 0.00 0.00", "W -2.54 -2.16 -2.27", "O -3.92 -3.36 -1.62", "O -1.38 -3.67 -2.12", "O -3.68 -0.76 -1.75", "O -1.08 -1.04 -2.27", "O -0.22 -4.85 0.09", "O -5.41 0.33 0.11", "O -1.41 1.52 -1.75", "O 1.26 -3.33 -1.66", "O -3.97 1.90 -1.62"]}}, "orbital_levels_from_the_vacuum_eV": {"about": "A thin slab's edges differ from a thick crystal's, and may be those of either face. An empty level within 1.2 eV of the vacuum is left out.", "r²SCAN+rVV10": {"clean_slab_over_the_whole_zone": {"highest_filled": -8.24, "lowest_empty": -6.9}, "free_adsorbate": {"highest_filled": -7.88, "lowest_empty": -6.22}, "clean_slab_on_the_mesh": {"highest_filled": -8.37, "lowest_empty": -6.31}, "with_the_adsorbate_on_the_mesh": {"highest_filled": -8.15, "lowest_empty": -6.36, "shares_of_those_on_the_adsorbate": [0.93, 0.98]}}, "HSE06": {"clean_slab_over_the_whole_zone": {"highest_filled": -8.99, "lowest_empty": -6.78}, "free_adsorbate": {"highest_filled": -8.49, "lowest_empty": -6.0}, "clean_slab_on_the_mesh": {"highest_filled": -9.12, "lowest_empty": -6.17}, "with_the_adsorbate_on_the_mesh": {"highest_filled": -8.75, "lowest_empty": -6.2, "shares_of_those_on_the_adsorbate": [0.94, 0.0]}}}, "runs_below": "They are those on the slab with its adsorbate, and any that ran out of memory. The references' had like inputs, and are left out with their warnings. The first steps were stopped after six on purpose, which the DFT code can call a failure.", "run_times": ["relaxations with a learned potential, and not DFT (134 atoms): 30 s on one shared H100.", "search for poses with the learned potential PET-MAD-S 1.6.0 and D3 (134 atoms): 1,285 s on 16 vCPUs (AMD EPYC).", "r²SCAN+rVV10 first steps from several poses in the DFT code, 3 runs (134 atoms): 704 to 831 s each on 8 vCPUs (AMD EPYC, Intel Xeon).", "r²SCAN+rVV10 relaxation, 4 runs (134 atoms): 194 to 349 s each on 8 vCPUs (AMD EPYC).", "r²SCAN+rVV10 forces at displaced structures, for vibrations, in the DFT code (134 atoms): 8,566 s on 8 vCPUs (Intel Xeon).", "r²SCAN+rVV10 single point, 2 runs (134 atoms): 1,264 to 2,432 s each on 16 vCPUs (Intel Xeon).", "rev-vdW-DF2 and RPBE single points (134 atoms): 276 s on 8 vCPUs (Intel Xeon).", "HSE06 single point (134 atoms): 1,171 s on 16 vCPUs (AMD EPYC).", "run in the DFT code that needed more memory: 3,495 s on 16 vCPUs (Intel Xeon).", "ωB97M-V single point (134 atoms): 3,429 s on 32 vCPUs (Intel Xeon)."]}